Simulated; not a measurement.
{"formula": "Rb4AuO4", "space_group": "I4/m", "property": "orbital make-up of the electronic states", "method": {"name": "r²SCAN, with Löwdin's projections of the states", "program": "our DFT code", "known_error": "In our tests on 61 crystals, our DFT code and VASP agreed within 0.05 eV on a centre and 1 point on a share nine times in ten, but another choice of orbitals often changes a share by 10 to 60% of itself, and typically moves a centre by 0.1 eV, or by 0.3 for an early metal's d and 0.7 for a metal's p."}, "notes": ["Our DFT code projects the states on free atoms' orbitals, made orthogonal by Löwdin's method, and our own script averages over energy, so counts and shares are approximate.", "A shell's centre is the mean energy of the middle 80% of its filled states, over all its element's atoms, and its marks are the means around their 10% and 90% points. Its count includes its share of the bonds, so a formally empty shell has one too.", "What a shell has below the lowest energy that is counted, as in the 2s bands of N, O and F, is left out, so its count can be short.", "Energies are from the valence-band top, and states are counted down to −12 eV, or −17 for Rb 4p. A shell may have gaps between its marks, so its centre is a mean and needn't be a level. Weight in a distant band can pull a mark far out, and the centre too.", "The shares of the highest filled and the lowest empty state are means over any states that are degenerate with them. Those within 0.3 eV can differ, since a flatter band nearby can outweigh that state.", "The rest of the states lies in shells that aren't named, such as most elements' outer s, or in no orbital, as between the atoms. Most metals' empty p shells aren't projected on, so their neighbours' counts and shares take in part of that weight.", "These states are calculated without spin–orbit coupling, which would split Au 5d and Rb 4p, and could mix or swap the make-up of the band edges.", "The remaining notes are on the crystal's structure and ground state.", "The ground state's two gaps alone don't show whether spin–orbit coupling has inverted the bands.", "r²SCAN can choose the wrong magnetic order, or give one to a crystal that really has none."], "caution": "The crystal's structure or ground state is in some doubt; see the notes after the results.", "values": {"filled_shells": {"Rb 4p": {"electrons_per_atom": 5.9, "centre_eV": -10.49, "lower_mark_eV": -11.0, "upper_mark_eV": -10.1}, "Au 5d": {"electrons_per_atom": 8.6, "centre_eV": -4.84, "lower_mark_eV": -5.9, "upper_mark_eV": -1.8}, "O 2p": {"electrons_per_atom": 5.1, "centre_eV": -1.65, "lower_mark_eV": -4.9, "upper_mark_eV": -0.3}}, "shares_within_0.3_eV_of_the_valence_band_top_percent": {"O 2p": 85, "Au 5d": 11, "the rest": 4}, "shares_within_0.3_eV_of_the_conduction_band_bottom_percent": {"O 2p": 71, "Au 5d": 22, "the rest": 7}, "shares_of_the_highest_filled_state_percent": {"O 2p": 81, "Au 5d": 15, "the rest": 4}, "shares_of_the_lowest_empty_state_percent": {"O 2p": 70, "Au 5d": 23, "the rest": 8}, "other_spins_edge_below_the_valence_band_top_eV": 0.16, "other_spins_edge_above_the_conduction_band_bottom_eV": 2.64, "top_and_bottom_have_opposite_spins": false}, "structure": {"cell": {"a": 8.155, "c": 5.706}, "sites": [["Rb", "8h", 0.204, 0.4047, 0], ["Au", "2a", 0, 0, 0], ["O", "8h", 0.0741, 0.7681, 0]], "relaxed_in": "r²SCAN", "starting_structure": "a calculated one from the Alexandria database"}, "ground_state": {"method": "r²SCAN", "program": "our DFT code", "energy_above_hull_meV_per_atom": 54, "magnetic_order": "ferromagnetic", "kind_of_order_is_decided_in_this_method": false}, "notes_on_the_results": {"notes": ["The highest energy at which Rb 4p holds most of the states is −10.07 eV, and the next band begins 4.00 eV above that.", "The remaining notes are on the crystal's structure and ground state.", "The magnetic order is undecided, since the lowest states are too close to rank with confidence.", "The gap depends on the order: in r²SCAN and on the same k-points, another state, with opposed spins and no net moment, has a gap that is 0.11 eV wider.", "In r²SCAN, a gap as narrow as this crystal's is often half the real one, or less."]}, "run_times": {"this_property": ["Our DFT code, r²SCAN single point with density of states (9 atoms, 6×6×6 k-mesh, 12×12×12 k-mesh for the density of states, spin-polarised): 42 s on 16 vCPUs (Intel Xeon)."]}}